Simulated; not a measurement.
{"material": "rock-salt MgO with 4 Be for Mg in 16 formula units, with its cations in a quasi-random order, as a (001) film clamped to the lattice of VN", "wanted": "its permittivity, soft modes and gap, as a capacitor's dielectric", "series": ["rock-salt MgO with n times 1 Be for Mg, with its cations in a quasi-random order, as a (001) film clamped to the lattice of VN: the share changes", "rock-salt MgO with 4 Be for Mg in 16 formula units, with its cations in a quasi-random order, as a (001) film clamped to the lattice of an electrode: the electrode changes", "rock-salt MgO with 4 Be for Mg in 16 formula units, with its cations in a quasi-random order, as a (hkl) film clamped to the lattice of VN: the film's plane changes"], "method": "Plane-wave PAW DFT in VASP 6.6.1 (a patched build, r10), at 0 K and without spin, in a neutral periodic cell, Mg₁₂Be₄O₁₆. It has a cutoff of 600 eV, mostly the GW potentials, a correction for Pulay stress, and 16 k-points, moved a quarter of a step off Γ. Its cations' order is the one in that cell whose pair correlations are nearest to a random alloy's. The learned potential PET-MAD searched for distortions from 33 shaken starts, and PBEsol relaxed its lowest 3 minima and went on from the lowest. As each Be can leave its site in many ways, the stress-free cell at first had three searches, of which a later one replaced the first only if PBEsol put it 3 meV per formula unit lower. As the cell repeats, its added Be atoms form endless rows of sites under 4 Å apart. Each functional relaxed the atoms and the lattice itself, and went on downhill wherever a vibration at Γ was unstable, alone or with a strain, whose stiffness was taken from the learned potential. So only distortions with this cell's period were tried. PBEsol then relaxed the cell again from the lowest minimum of at least eight more searches, each four times as long as the first and from another seed. None ended in another form of this phase that was clearly lower. Lower forms may remain. The film is a bulk cell with no surfaces, which can stretch and shear out of its plane. Its strain is counted from the stress-free cell's lattice in the same functional, with the shear that its dopants' order gives it, and is positive in tension. The electrode gives only its lattice, which is relaxed in that functional without spin. The misfit is between the two crystals' lattices, each averaged to its ideal phase's symmetry. Force constants are by central differences: along all 93 directions in PBEsol, and along the soft and polar ones (23 in r²SCAN+rVV10 and 18 in the LDA) in the others, with PBEsol's between the rest. Optical permittivities and Born charges are by perturbation theory, which VASP doesn't have for meta-GGAs. So each permittivity that is labelled r²SCAN+rVV10 has that functional's structure and forces, but PBEsol's optical part and Born charges on that structure. For fields of 1 MV/cm, the atoms are relaxed at fixed strain under the field's forces on their zero-field Born charges, with the symmetry that the field leaves. Gaps are on a finer mesh through Γ. A hybrid's is for the r²SCAN+rVV10 structure, as PBEsol's gap there plus the hybrid's change from it on a coarse mesh. The dielectric-dependent hybrid is PBE0 with its share of exact exchange set to 1 over PBEsol's mean optical permittivity there.", "definitions": "Permittivities are relative and at fixed strain, for one domain with classical ions at 0 K, and have no part from moving walls, hopping defects or carriers. a, b and c are the conventional axes of the ideal rock-salt structure, as this cell deforms them. Where it shears them, values along a, b and c are along the three perpendicular directions that lie nearest to them. A mean is a third of the trace. A numerical range is for every force constant being 0.1 eV/Å² stiffer or softer, and a permittivity is given as over a value where a direction that carries a dipole is too flat to resolve. The permittivity between two fields is the change in electric displacement over the change in field, each applied to the relaxed cell. An axis's soft mode is the lowest transverse vibration that gives at least a tenth of the ions' permittivity along it, or else the one that gives most. Where several give about a tenth, a slight change in the forces can change which that is. Even with no strain, a film's plane can split equal vibrations, and so their share. A negative frequency is an imaginary one. A polar distortion is one that allows a polarisation which the ions on their ideal sites wouldn't, and may be only a dopant's off-centring. Shifts are from the nearest ideal sites, less the anions' mean shift. Their polarisation has no part from the electrons, and includes that of the atoms that move around a dopant or vacancy, which isn't ferroelectricity. Space groups hold within 0.012 Å, and coordinations are Hoppe's effective ones. A cell's framework is the bonds of the cations on Mg's sites, up to 1.3 times each one's mean length. The cell counts as its phase while it keeps most of the ideal framework's bonds, gains few others, and keeps roughly its shape, so it may be tilted, distorted, or rebuilt around a dopant.", "known_errors": ["Against measurements, where the first method is judged by marks that were set beforehand. In these checks alone, a cell with any polar distortion counts as having a 1/ε of 0, since none of the measured crystals is ferroelectric.", "1/ε of rock-salt oxides at room temperature, in r²SCAN+rVV10, PBEsol and the LDA: 4 values are off by a mean 20%, 32% and 29%, or with signs −18%, −32% and −27% (mark 20%). That passes.", "1/ε between undoped oxides or their axes, in r²SCAN+rVV10, PBEsol and the LDA: 20 changes are off by 23%, 24% and 26% of their mean size (mark 50%); the sign is right in 20, 20 and 20 of 20 (mark 80%). That passes. Scored again afterwards, with each polar cell's own permittivity: 20 changes are off by 24%, 26% and 26% of their mean size; the sign is right in 20, 19 and 20 of 20.", "1/ε with doping or alloying, in rutile, perovskites and MgO, where Al in rutile has only a sign, in r²SCAN+rVV10, PBEsol and the LDA: 7 changes are off by 132%, 122% and 136% of their mean size (mark 50%); the sign is right in 8, 5 and 7 of 10 (mark 80%). That misses. Scored again afterwards, with each polar cell's own permittivity: 7 changes are off by 62%, 72% and 63% of their mean size; the sign is right in 8, 6 and 7 of 10.", "Anatase's soft mode under strain, with no measurement on strained rutile, in r²SCAN+rVV10, PBEsol and the LDA: 3 changes are off by 113%, 121% and 62% of their mean size (mark 50%); the sign is right in 3, 3 and 3 of 3 (mark 100%). That misses.", "The permittivity in a field has no check against measurements for such oxides.", "Undoped oxides' soft modes at room temperature, in r²SCAN+rVV10, PBEsol and the LDA: 11 values are off by a mean 17%, 27% and 15%, or with signs −14%, −27% and −9% (mark 15%). That misses.", "Lattice constants from rutile to RuO₂, IrO₂ and SnO₂, in r²SCAN+rVV10, PBEsol and the LDA: 6 changes are off by 10%, 17% and 16% of their mean size (mark 20%); the sign is right in 6, 6 and 6 of 6 (mark 100%). That passes.", "Undoped oxides' lattice constants at room temperature, in r²SCAN+rVV10, PBEsol and the LDA: 12 values are off by a mean 0.2%, 0.3% and 1.2%, or with signs −0.2%, −0.3% and −1.2% (mark 0.5%). That passes.", "Undoped oxides' optical permittivity, which for the first method is PBEsol's on its structure, in r²SCAN+rVV10, PBEsol and the LDA: 7 values are off by a mean 15%, 16% and 15%, or with signs 15%, 16% and 15% (mark 10%). That misses.", "Undoped oxides' gaps, mostly optical ones, in HSE06, the dielectric-dependent hybrid, r²SCAN+rVV10, PBEsol and the LDA: 18 values are off by a mean 8%, 6%, 29%, 42% and 40%, or with signs −2.6%, 3.0%, −29%, −42% and −40% (mark 10%); 11 changes are off by 38%, 20%, 38%, 48% and 43% of their mean size (mark 50%); the sign is right in 10, 11, 10, 9 and 10 of 11 (mark 80%). That passes.", "Measured films of about Mg₁₃Be₃O₁₆ have a permittivity of 18 (Lee and others), nearly twice MgO's, which this method misses: r²SCAN+rVV10 gives about 9.6, against MgO's 9.5.", "A finer k-mesh moved a soft mode's force constant by up to 0.1 eV/Å² in rutile, anatase and SrTiO₃, which is about 3% of a permittivity of 100, and 30% of one of 1,000. Equivalent axes can differ by as much. Four cases were repeated whole on finer meshes, which moved their gaps by under 1%.", "In the first 63 repeats in Quantum ESPRESSO, with other potentials, PBEsol's 1/ε differed by a median 3%. Soft crystals differed more: KTaO₃'s permittivity was about 330 here and 2,500 there, and BaO's 109 and 75.", "A doped cell is one arrangement, and not an average over them. So the arrangement, and the cell's shape, can decide the sign of a change, and of a trend with the share.", "The learned potential slightly favours polar forms. Of the first 135 cells that were searched again from another seed, two ended lower, by 1 and 4 meV per formula unit. "], "doubts": ["Some of these results are doubtful; see the notes after them."], "static_permittivity_normal_to_the_film": {"r²SCAN+rVV10": 11.2, "PBEsol": 13.3, "LDA": 11.7}, "static_permittivity_along_a_b_c": {"r²SCAN+rVV10": [9.13, 8.6, 11.3], "PBEsol": [10.1, 8.97, 13.3], "LDA": [10.1, 8.88, 11.7]}, "mean_static_permittivity": {"r²SCAN+rVV10": 9.67, "PBEsol": 10.8, "LDA": 10.2}, "principal_static_permittivities": {"r²SCAN+rVV10": [8.0, 9.06, 11.9], "PBEsol": [8.16, 9.94, 14.3], "LDA": [8.08, 9.51, 13.1]}, "optical_permittivity_along_a_b_c": {"PBEsol on the r²SCAN+rVV10 structure": [3.16, 3.15, 3.18], "PBEsol": [3.18, 3.17, 3.21], "LDA": [3.14, 3.13, 3.15]}, "normal to the film": {"static_permittivity's_numerical_range": {"r²SCAN+rVV10": [11.1, 11.3], "PBEsol": [13.1, 13.5], "LDA": [11.5, 11.8]}, "permittivity_between_fields_of_±1_MV_per_cm": {"r²SCAN+rVV10": 11.2, "PBEsol": 13.3, "LDA": 11.7}, "polarisation_gained_in_each_field_uC_per_cm2": {"r²SCAN+rVV10": [0.91, 0.91], "PBEsol": [1.09, 1.09], "LDA": [0.94, 0.94]}, "energy_stored_in_each_field_J_per_cm3": {"r²SCAN+rVV10": [0.45, 0.46], "PBEsol": [0.54, 0.54], "LDA": [0.47, 0.47]}}, "soft_mode_along_a_b_c_per_cm": {"r²SCAN+rVV10": [510, 405, 449], "PBEsol": [165, 395, 241], "LDA": [170, 529, 267]}, "its_share_of_the_ions'_permittivity": {"r²SCAN+rVV10": [0.09, 0.13, 0.1], "PBEsol": [0.1, 0.12, 0.16], "LDA": [0.1, 0.1, 0.07]}, "the_cell's_lowest_and_highest_optical_vibration_per_cm": {"PBEsol": [165, 971]}, "gap_eV": {"r²SCAN+rVV10": 5.63, "PBEsol": 4.67, "LDA": 5.0, "HSE06": 6.61, "dielectric-dependent hybrid": 8.03}, "dielectric-dependent_hybrid's_share_of_exact_exchange": 0.316, "space_group": {"r²SCAN+rVV10": "P1, whose arrangement is itself polar", "PBEsol": "P1, whose arrangement is itself polar", "LDA": "P1, whose arrangement is itself polar"}, "a_b_c_A": {"r²SCAN+rVV10": [4.09, 4.082, 4.222], "PBEsol": [4.068, 4.062, 4.273], "LDA": [4.037, 4.035, 4.197]}, "angles_deg": {"r²SCAN+rVV10": [91.4, 91.3, 88.5], "PBEsol": [91.3, 91.2, 88.6], "LDA": [91.3, 91.1, 88.7]}, "volume_per_formula_unit_A3": {"r²SCAN+rVV10": 17.61, "PBEsol": 17.64, "LDA": 17.08}, "mean_polar_shift_of_Mg_along_a_b_c_A": {"r²SCAN+rVV10": [-0.043, -0.038, 0.082], "PBEsol": [-0.038, -0.033, 0.09], "LDA": [-0.037, -0.033, 0.078]}, "polarisation_of_the_ions'_shifts_by_formal_charges_uC_per_cm2": {"r²SCAN+rVV10": 50.8, "PBEsol": 48.5, "LDA": 47.4}, "as_a_film": {"normal_along_a_b_c": [0.01, 0.01, 1.0], "electrode's_a_A": {"r²SCAN+rVV10": [4.095], "PBEsol": [4.074], "LDA": [4.045]}, "strain_of_a_that_sets_the_plane_percent": {"r²SCAN+rVV10": [-1.46], "PBEsol": [-2.41], "LDA": [-1.9]}, "mean_stress_in_the_plane_GPa": {"r²SCAN+rVV10": -4.4, "PBEsol": -6.7, "LDA": -5.7}, "energy_over_the_stress-free_cell_meV_per_formula_unit": {"r²SCAN+rVV10": 7.0, "PBEsol": 17.6, "LDA": 11.4}}, "what_explains_them_in_r²SCAN+rVV10": {"by_element": {"Be": {"mean_bond_A": 1.591, "shortest_bond_A": 1.541, "coordination": 2.9, "largest_shift_A": 0.92, "mean_PBEsol_born_charge_along_a_b_c_e": [1.9, 1.89, 1.82]}, "Mg": {"mean_bond_A": 2.065, "shortest_bond_A": 1.952, "coordination": 5.8, "largest_shift_A": 0.24, "mean_PBEsol_born_charge_along_a_b_c_e": [1.96, 1.96, 1.99]}, "O": {"largest_shift_A": 0.29, "mean_PBEsol_born_charge_along_a_b_c_e": [-1.94, -1.94, -1.95]}}, "framework's_bonds": {"ideal": 96, "lost": 12, "new": 0}, "valence_edge": {"over_the_mean_potential_at_the_oxygen_cores_eV": 121.55, "elements'_shares": {"O": 0.97}}, "conduction_edge": {"over_the_mean_potential_at_the_oxygen_cores_eV": 127.18, "elements'_shares": {"O": 0.5, "Mg": 0.32, "Be": 0.17}}}, "changes": {"from": "rock-salt MgO with 4 Be for Mg in 16 formula units, with its cations in a quasi-random order, as a (001) film at 0% biaxial strain", "1000 over the static permittivity normal to the film": {"r²SCAN+rVV10": -11.7, "PBEsol": -19.4, "LDA": -14.2, "methods_agree_on_the_sign": "yes"}, "1000 over the mean static permittivity": {"r²SCAN+rVV10": -0.7, "PBEsol": -5.1, "LDA": -4.2, "methods_agree_on_the_sign": "too close to tell"}, "the permittivity between fields of ±1 MV/cm normal to the film": {"r²SCAN+rVV10": 1.29, "PBEsol": 2.7, "LDA": 1.72, "methods_agree_on_the_sign": "yes"}, "the gap, in eV": {"r²SCAN+rVV10": 0.12, "PBEsol": 0.17, "LDA": 0.15, "HSE06": 0.12, "dielectric-dependent hybrid": 0.13, "methods_agree_on_the_sign": "yes"}}, "r²SCAN+rVV10_structure": {"cell_A": [[4.096, 4.083, 4.12], [4.188, 4.185, -4.323], [-3.991, 4.08, -4.226]], "fractional_positions": {"Be": "0.2283 0.9225 0.7453; 0.9994 0.9193 0.9795; 0.9872 0.6475 0.7493; 0.7602 0.3944 0.7647", "Mg": "0.0099 0.2608 0.2426; 0.2530 0.2342 0.0048; 0.0013 0.4958 0.4960; 0.4920 0.2488 0.7553; 0.2598 0.5050 0.2464; 0.2531 0.7630 0.4928; 0.5076 0.0057 0.5126; 0.7637 0.0120 0.2532; 0.7664 0.2441 0.5064; 0.5053 0.7667 0.2574; 0.4996 0.5078 0.9987; 0.7344 0.7628 0.9931", "O": "0.0123 0.0170 0.5022; 0.9740 0.2776 0.7500; 0.0012 0.5211 0.9863; 0.5144 0.0088 0.0170; 0.2675 0.0052 0.2663; 0.5175 0.5038 0.5216; 0.0091 0.7726 0.2246; 0.2255 0.5190 0.7471; 0.2487 0.2768 0.4878; 0.5070 0.2618 0.2527; 0.7556 0.0121 0.7646; 0.4583 0.7885 0.7541; 0.2343 0.7856 0.9874; 0.7467 0.5129 0.2475; 0.7370 0.2846 0.9840; 0.7698 0.7622 0.5085"}}, "notes_on_the_results": {"doubts": ["Since the film keeps the shear of its dopants' order, lengths in its plane differ by up to 1.5% in r²SCAN+rVV10 from those of an unsheared film on that electrode, whose permittivity could differ by tens of percent."]}, "run_times": ["a search with the learned potential PET-MAD, 12 runs (8 to 32 atoms): 43 to 388 s each on 16 vCPUs (AMD EPYC, Intel Xeon).", "a search with the learned potential PET-MAD, 9 runs (32 atoms): 151 to 281 s each on 32 vCPUs (AMD EPYC, Intel Xeon).", "PBEsol relaxation in VASP, 18 runs (32 atoms): 66 to 136 s each on 32 vCPUs (AMD EPYC, Intel Xeon).", "PBEsol forces on displaced atoms in VASP, 28 runs (32 atoms): 285 to 779 s each on 32 vCPUs (AMD EPYC, Intel Xeon).", "r²SCAN+rVV10 relaxation in VASP, 2 runs (32 atoms): 549 to 733 s each on 32 vCPUs (AMD EPYC).", "PBEsol permittivity and Born charges by perturbation theory in VASP, 4 runs (32 atoms): 273 to 391 s each on 32 vCPUs (AMD EPYC, Intel Xeon).", "r²SCAN+rVV10 forces on displaced atoms in VASP, 23 runs (32 atoms): 239 to 558 s each on 32 vCPUs (AMD EPYC, Intel Xeon).", "r²SCAN+rVV10 relaxation under constant forces in VASP, 4 runs (32 atoms): 285 to 443 s each on 32 vCPUs (AMD EPYC).", "PBEsol relaxation under constant forces in VASP, 4 runs (32 atoms): 66 to 648 s each on 32 vCPUs (AMD EPYC).", "LDA relaxation in VASP, 2 runs (32 atoms): 99 to 110 s each on 32 vCPUs (AMD EPYC, Intel Xeon).", "LDA forces on displaced atoms in VASP, 12 runs (32 atoms): 62 to 486 s each on 32 vCPUs (AMD EPYC, Intel Xeon).", "LDA permittivity and Born charges by perturbation theory in VASP, 2 runs (32 atoms): 209 to 254 s each on 32 vCPUs (AMD EPYC).", "LDA relaxation under constant forces in VASP, 4 runs (32 atoms): 88 to 130 s each on 32 vCPUs (AMD EPYC).", "PBEsol relaxation in VASP, 3 runs (8 atoms): 245 to 1,305 s each on 16 vCPUs (AMD EPYC, Intel Xeon).", "r²SCAN+rVV10 relaxation in VASP, 3 runs (8 atoms): 906 to 1,260 s each on 16 vCPUs (AMD EPYC, Intel Xeon).", "LDA relaxation in VASP (8 atoms): 1,143 s on 16 vCPUs (Intel Xeon).", "r²SCAN+rVV10 levels on a fine mesh in VASP (32 atoms): 119 s on 32 vCPUs (Intel Xeon).", "PBEsol levels on a fine mesh in VASP, 3 runs (32 atoms): 92 to 128 s each on 32 vCPUs (AMD EPYC).", "LDA levels on a fine mesh in VASP (32 atoms): 76 s on 32 vCPUs (Intel Xeon).", "HSE06 single point in VASP, 2 runs (32 atoms): 606 to 639 s each on 32 vCPUs (AMD EPYC).", "dielectric-dependent hybrid single point in VASP (32 atoms): 351 s on 32 vCPUs (AMD EPYC)."]}